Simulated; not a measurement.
{"formula": "NaCu2NbS4", "space_group": "Ama2", "property": "orbital make-up of the electronic states", "method": {"name": "r²SCAN, with Löwdin's projections of the states", "program": "our DFT code", "known_error": "In our tests on 61 crystals, our DFT code and VASP agreed within 0.05 eV on a centre and 1 point on a share nine times in ten, but another choice of orbitals often changes a share by 10 to 60% of itself, and typically moves a centre by 0.1 eV, or by 0.3 for an early metal's d and 0.7 for a metal's p."}, "notes": ["Our DFT code projects the states on free atoms' orbitals, made orthogonal by Löwdin's method, and our own script averages over energy, so counts and shares are approximate.", "A shell's centre is the mean energy of the middle 80% of its filled states, over all its element's atoms, and its marks are the means around their 10% and 90% points. Its count includes its share of the bonds, so a formally empty shell has one too.", "Energies are from the valence-band top, and states are counted down to −12 eV, or −17 for Nb 4d and S 3p. A shell may have gaps between its marks, so its centre is a mean and needn't be a level. Weight in a distant band can pull a mark far out, and the centre too.", "The shares of the highest filled and the lowest empty state are means over any states that are degenerate with them. Those within 0.3 eV can differ, since a flatter band nearby can outweigh that state.", "The rest of the states lies in shells that aren't named, such as most elements' outer s, or in no orbital, as between the atoms. Most metals' empty p shells aren't projected on, so their neighbours' counts and shares take in part of that weight.", "The remaining notes are on the crystal's structure and ground state.", "r²SCAN puts Cu's and Ag's filled d levels too high, so such a compound's gap is typically 0.6 to 1.1 eV too narrow, and can close."], "structure": {"cell": {"a": 7.526, "b": 18.361, "c": 5.542}, "sites": [["Na", "4b", 0.25, 0.171, 0], ["Cu", "4a", 0, 0, 0.0813], ["Cu", "4b", 0.25, 0.3971, 0.0673], ["Nb", "4b", 0.25, 0.3896, 0.5653], ["S", "4b", 0.25, 0.2936, 0.3066], ["S", "4b", 0.25, 0.4958, 0.3324], ["S", "8c", 0.0045, 0.3962, 0.8142]], "relaxed_in": "r²SCAN", "starting_structure": "a calculated one from the Materials Project"}, "values": {"filled_shells": {"Cu 3d": {"electrons_per_atom": 9.6, "centre_eV": -2.12, "lower_mark_eV": -3.9, "upper_mark_eV": -0.7}, "Nb 4d": {"electrons_per_atom": 4.1, "centre_eV": null, "lower_mark_eV": null, "upper_mark_eV": -1.3}, "S 3p": {"electrons_per_atom": 4.7, "centre_eV": -3.06, "lower_mark_eV": -4.8, "upper_mark_eV": -0.7}}, "shares_within_0.3_eV_of_the_valence_band_top_percent": {"S 3p": 54, "Cu 3d": 42, "Nb 4d": 2, "the rest": 3}, "shares_within_0.3_eV_of_the_conduction_band_bottom_percent": {"Nb 4d": 52, "S 3p": 27, "Cu 3d": 8, "the rest": 13}, "shares_of_the_highest_filled_state_percent": {"S 3p": 55, "Cu 3d": 40, "Nb 4d": 4, "the rest": 1}, "shares_of_the_lowest_empty_state_percent": {"Nb 4d": 48, "S 3p": 25, "Cu 3d": 8, "the rest": 18}}, "ground_state": {"method": "r²SCAN", "program": "our DFT code", "energy_above_hull_meV_per_atom": 24, "magnetic_order": "none"}, "notes_on_the_results": {"notes": ["Part of Nb 4d lies far down, among the s bands, which pull its lower mark down to −8.9 eV, and can pull its centre too, which comes out at −3.40 eV, so neither is given as a value."]}, "run_times": {"this_property": ["Our DFT code, r²SCAN single point with density of states (16 atoms, 100 k-points, 968-point k-mesh for the density of states): 86 s on 16 vCPUs (AMD EPYC)."]}}